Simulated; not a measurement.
{"material": "amorphous Ta₀.₉Ga₀.₁O₂.₄ on GaN", "family": "amorphous insulators on GaN and silicon carbide", "design": {"channel": "GaN", "host": "Ta", "guest": "Ga", "share": 0.1, "nitrogen": 0}, "what": "one periodic stack of amorphous Ta₀.₉Ga₀.₁O₂.₄ and GaN(0001), with two interfaces", "formula": "Ga123Ta27H18N120O81", "method": "Quenched from the melt with the learned potential PET-MAD, and partly relaxed in r²SCAN with the channel's inner planes held. The barriers use this stack's line-up, HSE06 edges for the channel, and dielectric-dependent PBE0 edges for the vibrating glass. The channel is two mirrored halves, whose backs are capped with hydrogen and face each other across a gap.", "check_against_measurements": {"summary": "Barriers for holes were compared with 18 photoemission values from three groups, mostly of simple oxides on GaN. A change of insulator within one group's values was 0.63 eV off, against 1.03 eV for predicting no change, but among the metal oxides alone it was hardly better than predicting no change. Barriers for electrons failed the same check (1.6 eV off, no better than no change), and oxynitrides, the interface's own dipole and the other properties are unchecked.", "properties": {"barrier for holes": {"bar": "missed, with an error in a change of 0.63 eV, where 0.5 was allowed and predicting no change gives 1.03", "least_change_taken_as_resolved": "0.65 eV"}}, "failed": {"barrier for electrons": "an error in a change of 1.63 eV, against a bar of 0.50 and 1.60 for predicting no change"}}, "known_limit": "Against 12 measured cases on GaN and SiC, ten of this method's conduction edges were within about 0.8 eV, as often high as low. MgO's was about 3 eV too low, and that of an oxide of Al and Ti 1.5 eV too high. So a change in the barrier for electrons between insulators was no better than predicting none.", "caveats": ["By our own rule, a cell is partly crystallised if its cations' strongest Bragg peak is over half a perfect crystal's. Glassy ones have 0.15 to 0.4 of it, and some lie between.", "The hybrid's gaps of these glasses can miss those of real films by about 2 eV either way. Silica's is 9.9 eV against a measured 8.9 (Afanas'ev and Stesmans, 2000), and MgO's barriers on GaN are 2.3 eV for holes and 0.1 for electrons, against a measured 1.2 and 2.8 (Supardan and colleagues, 2019)."], "against_photoemission": "This very pair wasn't compared. In the check's Ta₂O₅ on GaN, the insulator's conduction edge over the channel's valence edge is 0.78 eV above one group's measured value, and the barrier for holes is 0.44 eV above one group's measured value. This design may miss by another amount.", "quench_ps": 13.8, "partly_crystallised": false, "strongest_bragg_peak_of_the_cations": 0.25, "barriers_ev": {"electrons": 1.524, "holes": 0.978}, "r2scan_gap_at_one_k_point_ev": 2.145, "largest_force_left_ev_angstrom": 0.106, "structure_from_learned_potential": {"lattice_angstrom": [[9.567, 5.524, 0.0], [-9.567, 5.524, 0.0], [0.0, 0.0, 45.961]], "sites_fractional": [["Ga", 0.9967, 0.5029, 0.6115], ["Ga", 0.1646, 0.8312, 0.6103], ["Ga", 0.0019, 0.0025, 0.6086], ["Ga", 0.1687, 0.3336, 0.6077], ["Ga", 0.3256, 0.6607, 0.6071], ["Ga", 0.3345, 0.1642, 0.6133], ["Ga", 0.4949, 0.5021, 0.61], ["Ga", 0.6665, 0.8341, 0.6084], ["Ga", 0.4957, 0.9937, 0.6115], ["Ga", 0.6629, 0.3274, 0.6111], ["Ga", 0.8315, 0.6682, 0.6093], ["Ga", 0.837, 0.1684, 0.6121], ["N", 0.1599, 0.6651, 0.5952], ["N", 0.3323, 0.9984, 0.5971], ["N", 0.1718, 0.1665, 0.5962], ["N", 0.3306, 0.4986, 0.5939], ["N", 0.4967, 0.8301, 0.5965], ["N", 0.4983, 0.3336, 0.5982], ["N", 0.6646, 0.6654, 0.5961], ["N", 0.8348, 0.0033, 0.5959], ["N", 0.6658, 0.1605, 0.5978], ["N", 0.8266, 0.497, 0.5971], ["N", 0.0001, 0.8342, 0.5963], ["N", 0.9998, 0.3372, 0.5972], ["Ga", 0.1649, 0.6662, 0.5534], ["Ga", 0.3332, 0.0001, 0.5545], ["Ga", 0.1684, 0.1666, 0.5538], ["Ga", 0.3333, 0.4998, 0.5526], ["Ga", 0.4997, 0.8336, 0.5538], ["Ga", 0.4994, 0.333, 0.5549], ["Ga", 0.6663, 0.6661, 0.5537], ["Ga", 0.8339, 0.0013, 0.5537], ["Ga", 0.6668, 0.1654, 0.5547], ["Ga", 0.8324, 0.4992, 0.5543], ["Ga", 0.0005, 0.8335, 0.5537], ["Ga", 0.9995, 0.3342, 0.5543], ["N", 0.0, 0.5, 0.54], ["N", 0.1667, 0.8333, 0.54], ["N", 0.0, 0.0, 0.54], ["N", 0.1667, 0.3333, 0.54], ["N", 0.3333, 0.6667, 0.54], ["N", 0.3333, 0.1667, 0.54], ["N", 0.5, 0.5, 0.54], ["N", 0.6667, 0.8333, 0.54], ["N", 0.5, 0.0, 0.54], ["N", 0.6667, 0.3333, 0.54], ["N", 0.8333, 0.6667, 0.54], ["N", 0.8333, 0.1667, 0.54], ["Ga", 0.0, 0.5, 0.4974], ["Ga", 0.1667, 0.8333, 0.4974], ["Ga", 0.0, 0.0, 0.4974], ["Ga", 0.1667, 0.3333, 0.4974], ["Ga", 0.3333, 0.6667, 0.4974], ["Ga", 0.3333, 0.1667, 0.4974], ["Ga", 0.5, 0.5, 0.4974], ["Ga", 0.6667, 0.8333, 0.4974], ["Ga", 0.5, 0.0, 0.4974], ["Ga", 0.6667, 0.3333, 0.4974], ["Ga", 0.8333, 0.6667, 0.4974], ["Ga", 0.8333, 0.1667, 0.4974], ["N", 0.1667, 0.6667, 0.4835], ["N", 0.3333, 1.0, 0.4835], ["N", 0.1667, 0.1667, 0.4835], ["N", 0.3333, 0.5, 0.4835], ["N", 0.5, 0.8333, 0.4835], ["N", 0.5, 0.3333, 0.4835], ["N", 0.6667, 0.6667, 0.4835], ["N", 0.8333, 1.0, 0.4835], ["N", 0.6667, 0.1667, 0.4835], ["N", 0.8333, 0.5, 0.4835], ["N", 0.0, 0.8333, 0.4835], ["N", 1.0, 0.3333, 0.4835], ["Ga", 0.1667, 0.6667, 0.4409], ["Ga", 0.3333, 1.0, 0.4409], ["Ga", 0.1667, 0.1667, 0.4409], ["Ga", 0.3333, 0.5, 0.4409], ["Ga", 0.5, 0.8333, 0.4409], ["Ga", 0.5, 0.3333, 0.4409], ["Ga", 0.6667, 0.6667, 0.4409], ["Ga", 0.8333, 1.0, 0.4409], ["Ga", 0.6667, 0.1667, 0.4409], ["Ga", 0.8333, 0.5, 0.4409], ["Ga", 0.0, 0.8333, 0.4409], ["Ga", 1.0, 0.3333, 0.4409], ["N", 0.0, 0.5, 0.427], ["N", 0.1667, 0.8333, 0.427], ["N", 0.0, 0.0, 0.427], ["N", 0.1667, 0.3333, 0.427], ["N", 0.3333, 0.6667, 0.427], ["N", 0.3333, 0.1667, 0.427], ["N", 0.5, 0.5, 0.427], ["N", 0.6667, 0.8333, 0.427], ["N", 0.5, 0.0, 0.427], ["N", 0.6667, 0.3333, 0.427], ["N", 0.8333, 0.6667, 0.427], ["N", 0.8333, 0.1667, 0.427], ["Ga", 0.0, 0.5, 0.3844], ["Ga", 0.1667, 0.8333, 0.3844], ["Ga", 0.0, 0.0, 0.3844], ["Ga", 0.1667, 0.3333, 0.3844], ["Ga", 0.3333, 0.6667, 0.3844], ["Ga", 0.3333, 0.1667, 0.3844], ["Ga", 0.5, 0.5, 0.3844], ["Ga", 0.6667, 0.8333, 0.3844], ["Ga", 0.5, 0.0, 0.3844], ["Ga", 0.6667, 0.3333, 0.3844], ["Ga", 0.8333, 0.6667, 0.3844], ["Ga", 0.8333, 0.1667, 0.3844], ["N", 0.1667, 0.6667, 0.3705], ["N", 0.3333, 1.0, 0.3705], ["N", 0.1667, 0.1667, 0.3705], ["N", 0.3333, 0.5, 0.3705], ["N", 0.5, 0.8333, 0.3705], ["N", 0.5, 0.3333, 0.3705], ["N", 0.6667, 0.6667, 0.3705], ["N", 0.8333, 1.0, 0.3705], ["N", 0.6667, 0.1667, 0.3705], ["N", 0.8333, 0.5, 0.3705], ["N", 0.0, 0.8333, 0.3705], ["N", 1.0, 0.3333, 0.3705], ["H", 0.3333, 1.0, 0.3483], ["H", 0.1667, 0.1667, 0.3483], ["H", 0.3333, 0.5, 0.3483], ["H", 0.5, 0.8333, 0.3483], ["H", 0.6667, 0.6667, 0.3483], ["H", 0.6667, 0.1667, 0.3483], ["H", 0.8333, 0.5, 0.3483], ["H", 0.0, 0.8333, 0.3483], ["H", 1.0, 0.3333, 0.3483], ["Ga", 0.0013, 0.4996, 0.9987], ["Ga", 0.1643, 0.8338, 0.9982], ["Ga", 0.9993, 0.0016, 0.0017], ["Ga", 0.1679, 0.3328, 0.0022], ["Ga", 0.3308, 0.6739, 0.0012], ["Ga", 0.3319, 0.1645, 0.9991], ["Ga", 0.4944, 0.4952, 0.9977], ["Ga", 0.6644, 0.8274, 0.0011], ["Ga", 0.5048, 0.9969, 0.9975], ["Ga", 0.6643, 0.329, 0.9991], ["Ga", 0.8323, 0.6645, 0.0025], ["Ga", 0.8341, 0.1684, 0.002], ["N", 0.161, 0.6677, 0.014], ["N", 0.3372, 0.9978, 0.012], ["N", 0.168, 0.1661, 0.0153], ["N", 0.3335, 0.5051, 0.0134], ["N", 0.5027, 0.8349, 0.0149], ["N", 0.4991, 0.3317, 0.0128], ["N", 0.6612, 0.6594, 0.014], ["N", 0.8295, 0.9974, 0.0142], ["N", 0.6647, 0.1643, 0.0141], ["N", 0.8321, 0.4946, 0.0133], ["N", 0.9984, 0.8342, 0.0146], ["N", 0.0016, 0.3355, 0.0147], ["Ga", 0.1655, 0.667, 0.0562], ["Ga", 0.3343, 0.9994, 0.0552], ["Ga", 0.1674, 0.1665, 0.057], ["Ga", 0.3343, 0.5014, 0.0561], ["Ga", 0.5006, 0.8345, 0.0567], ["Ga", 0.4999, 0.3333, 0.0557], ["Ga", 0.6651, 0.6651, 0.0564], ["Ga", 0.8326, 0.9994, 0.0567], ["Ga", 0.6655, 0.1658, 0.0563], ["Ga", 0.8333, 0.4983, 0.0561], ["Ga", 0.0007, 0.8337, 0.0567], ["Ga", 0.0004, 0.3344, 0.0568], ["N", 0.0, 0.5, 0.0704], ["N", 0.1667, 0.8333, 0.0704], ["N", 0.0, 0.0, 0.0704], ["N", 0.1667, 0.3333, 0.0704], ["N", 0.3333, 0.6667, 0.0704], ["N", 0.3333, 0.1667, 0.0704], ["N", 0.5, 0.5, 0.0704], ["N", 0.6667, 0.8333, 0.0704], ["N", 0.5, 0.0, 0.0704], ["N", 0.6667, 0.3333, 0.0704], ["N", 0.8333, 0.6667, 0.0704], ["N", 0.8333, 0.1667, 0.0704], ["Ga", 0.0, 0.5, 0.113], ["Ga", 0.1667, 0.8333, 0.113], ["Ga", 0.0, 0.0, 0.113], ["Ga", 0.1667, 0.3333, 0.113], ["Ga", 0.3333, 0.6667, 0.113], ["Ga", 0.3333, 0.1667, 0.113], ["Ga", 0.5, 0.5, 0.113], ["Ga", 0.6667, 0.8333, 0.113], ["Ga", 0.5, 0.0, 0.113], ["Ga", 0.6667, 0.3333, 0.113], ["Ga", 0.8333, 0.6667, 0.113], ["Ga", 0.8333, 0.1667, 0.113], ["N", 0.1667, 0.6667, 0.1269], ["N", 0.3333, 1.0, 0.1269], ["N", 0.1667, 0.1667, 0.1269], ["N", 0.3333, 0.5, 0.1269], ["N", 0.5, 0.8333, 0.1269], ["N", 0.5, 0.3333, 0.1269], ["N", 0.6667, 0.6667, 0.1269], ["N", 0.8333, 1.0, 0.1269], ["N", 0.6667, 0.1667, 0.1269], ["N", 0.8333, 0.5, 0.1269], ["N", 0.0, 0.8333, 0.1269], ["N", 1.0, 0.3333, 0.1269], ["Ga", 0.1667, 0.6667, 0.1695], ["Ga", 0.3333, 1.0, 0.1695], ["Ga", 0.1667, 0.1667, 0.1695], ["Ga", 0.3333, 0.5, 0.1695], ["Ga", 0.5, 0.8333, 0.1695], ["Ga", 0.5, 0.3333, 0.1695], ["Ga", 0.6667, 0.6667, 0.1695], ["Ga", 0.8333, 1.0, 0.1695], ["Ga", 0.6667, 0.1667, 0.1695], ["Ga", 0.8333, 0.5, 0.1695], ["Ga", 0.0, 0.8333, 0.1695], ["Ga", 1.0, 0.3333, 0.1695], ["N", 0.0, 0.5, 0.1834], ["N", 0.1667, 0.8333, 0.1834], ["N", 0.0, 0.0, 0.1834], ["N", 0.1667, 0.3333, 0.1834], ["N", 0.3333, 0.6667, 0.1834], ["N", 0.3333, 0.1667, 0.1834], ["N", 0.5, 0.5, 0.1834], ["N", 0.6667, 0.8333, 0.1834], ["N", 0.5, 0.0, 0.1834], ["N", 0.6667, 0.3333, 0.1834], ["N", 0.8333, 0.6667, 0.1834], ["N", 0.8333, 0.1667, 0.1834], ["Ga", 0.0, 0.5, 0.226], ["Ga", 0.1667, 0.8333, 0.226], ["Ga", 0.0, 0.0, 0.226], ["Ga", 0.1667, 0.3333, 0.226], ["Ga", 0.3333, 0.6667, 0.226], ["Ga", 0.3333, 0.1667, 0.226], ["Ga", 0.5, 0.5, 0.226], ["Ga", 0.6667, 0.8333, 0.226], ["Ga", 0.5, 0.0, 0.226], ["Ga", 0.6667, 0.3333, 0.226], ["Ga", 0.8333, 0.6667, 0.226], ["Ga", 0.8333, 0.1667, 0.226], ["N", 0.1667, 0.6667, 0.24], ["N", 0.3333, 1.0, 0.24], ["N", 0.1667, 0.1667, 0.24], ["N", 0.3333, 0.5, 0.24], ["N", 0.5, 0.8333, 0.24], ["N", 0.5, 0.3333, 0.24], ["N", 0.6667, 0.6667, 0.24], ["N", 0.8333, 1.0, 0.24], ["N", 0.6667, 0.1667, 0.24], ["N", 0.8333, 0.5, 0.24], ["N", 0.0, 0.8333, 0.24], ["N", 1.0, 0.3333, 0.24], ["H", 0.3333, 1.0, 0.2622], ["H", 0.1667, 0.1667, 0.2622], ["H", 0.3333, 0.5, 0.2622], ["H", 0.5, 0.8333, 0.2622], ["H", 0.6667, 0.6667, 0.2622], ["H", 0.6667, 0.1667, 0.2622], ["H", 0.8333, 0.5, 0.2622], ["H", 0.0, 0.8333, 0.2622], ["H", 1.0, 0.3333, 0.2622], ["O", 0.3604, 0.9391, 0.7043], ["Ta", 0.4966, 0.7968, 0.9395], ["O", 0.1341, 0.1525, 0.9163], ["O", 0.4618, 0.5302, 0.6478], ["O", 0.5595, 0.9996, 0.9567], ["Ta", 0.9288, 0.0253, 0.7881], ["O", 0.5257, 0.3067, 0.702], ["O", 0.3016, 0.1424, 0.9599], ["Ta", 0.1713, 0.0058, 0.9349], ["O", 0.8729, 0.8949, 0.7535], ["O", 0.8528, 0.1955, 0.962], ["O", 0.0965, 0.4421, 0.7514], ["Ta", 0.3105, 0.8014, 0.6738], ["O", 0.8013, 0.236, 0.8226], ["Ta", 0.9987, 0.1719, 0.9371], ["O", 0.3422, 0.8641, 0.8639], ["O", 0.9024, 0.1932, 0.736], ["Ga", 0.9431, 0.7443, 0.8181], ["Ta", 0.313, 0.4187, 0.9304], ["O", 0.1523, 0.937, 0.7409], ["O", 0.6931, 0.848, 0.6476], ["O", 0.1855, 0.3294, 0.648], ["O", 0.8941, 0.1452, 0.8615], ["Ta", 0.3249, 0.5129, 0.6748], ["O", 0.2795, 0.645, 0.8317], ["O", 0.9723, 0.831, 0.6955], ["Ta", 0.4179, 0.0499, 0.8732], ["O", 0.7741, 0.6468, 0.835], ["O", 0.6781, 0.6935, 0.7], ["O", 0.624, 0.9367, 0.843], ["O", 0.0243, 0.515, 0.9582], ["Ta", 0.803, 0.8304, 0.6757], ["O", 0.7506, 0.9946, 0.7941], ["Ta", 0.6947, 0.1824, 0.9346], ["O", 0.1276, 0.6984, 0.7], ["O", 0.3909, 0.358, 0.8124], ["Ta", 0.7581, 0.2276, 0.7394], ["O", 0.8753, 0.0018, 0.6957], ["O", 0.1798, 0.3303, 0.8494], ["O", 0.1604, 0.3205, 0.9623], ["Ta", 0.8561, 0.6944, 0.925], ["O", 0.1279, 0.1561, 0.7059], ["Ga", 0.2233, 0.8257, 0.7329], ["O", 0.9739, 0.9206, 0.8121], ["Ta", 0.1686, 0.6684, 0.8608], ["O", 0.2858, 0.6385, 0.6463], ["O", 0.632, 0.7898, 0.961], ["O", 0.4694, 0.8941, 0.7992], ["Ta", 0.6043, 0.4983, 0.7141], ["O", 0.3582, 0.3719, 0.8952], ["O", 0.6849, 0.6273, 0.9058], ["O", 0.5736, 0.127, 0.9001], ["O", 0.1437, 0.3796, 0.6964], ["O", 0.1887, 0.7055, 0.7618], ["O", 0.8206, 0.652, 0.9629], ["Ta", 0.9597, 0.65, 0.6777], ["O", 0.8523, 0.7074, 0.6496], ["O", 0.5465, 0.4311, 0.8592], ["Ta", 0.3459, 0.3194, 0.8521], ["O", 0.842, 0.33, 0.9137], ["O", 0.6437, 0.275, 0.6503], ["O", 0.5263, 0.1143, 0.8377], ["O", 0.4463, 0.4499, 0.9587], ["O", 0.3644, 0.1488, 0.6528], ["Ta", 0.6528, 0.6235, 0.8645], ["Ta", 0.4673, 0.7507, 0.8211], ["O", 0.4912, 0.6469, 0.7928], ["O", 0.1345, 0.8548, 0.9597], ["O", 0.574, 0.881, 0.9027], ["O", 0.0357, 0.469, 0.8644], ["O", 0.5888, 0.4953, 0.7534], ["O", 0.9829, 0.877, 0.9159], ["O", 0.3422, 0.746, 0.9642], ["Ta", 0.1338, 0.3108, 0.7379], ["O", 0.9385, 0.6497, 0.7859], ["Ga", 0.448, 0.4706, 0.7807], ["O", 0.7969, 0.5389, 0.6993], ["Ta", 0.9982, 0.3083, 0.8373], ["O", 0.0642, 0.7379, 0.8447], ["O", 0.8874, 0.1922, 0.6518], ["Ta", 0.0199, 0.544, 0.7738], ["O", 0.1812, 0.6598, 0.9019], ["O", 0.5177, 0.666, 0.8536], ["O", 0.0333, 0.4637, 0.8075], ["O", 0.1614, 0.805, 0.6506], ["Ta", 0.5114, 0.1639, 0.677], ["Ta", 0.6367, 0.0791, 0.8104], ["O", 0.0148, 0.0309, 0.6487], ["O", 0.3682, 0.6861, 0.6946], ["Ta", 0.0291, 0.1811, 0.6715], ["O", 0.922, 0.5914, 0.9068], ["O", 0.6357, 0.1429, 0.7705], ["O", 0.9959, 0.0316, 0.9619], ["O", 0.2885, 0.0022, 0.9065], ["O", 0.4637, 0.9619, 0.6527], ["O", 0.1049, 0.3718, 0.9161], ["O", 0.825, 0.0779, 0.9152], ["O", 0.0795, 0.1299, 0.7581], ["O", 0.6561, 0.1646, 0.7047], ["O", 0.3897, 0.6089, 0.9233], ["Ta", 0.7421, 0.9768, 0.8774], ["Ta", 0.0204, 0.9761, 0.7272], ["O", 0.0169, 0.2066, 0.8049], ["O", 0.3164, 0.1395, 0.8577], ["O", 0.9645, 0.5274, 0.6505], ["O", 0.7876, 0.8443, 0.8714], ["O", 0.6543, 0.2881, 0.959], ["Ta", 0.0242, 0.4931, 0.9188], ["O", 0.3067, 0.3894, 0.754], ["O", 0.8507, 0.4166, 0.7493], ["O", 0.4297, 0.479, 0.7026]]}, "structure_after_r2scan": {"lattice_angstrom": [[9.567, 5.524, 0.0], [-9.567, 5.524, 0.0], [0.0, 0.0, 45.961]], "sites_fractional": [["Ga", 0.9982, 0.5041, 0.6118], ["Ga", 0.1664, 0.8326, 0.6105], ["Ga", 0.0035, 0.0039, 0.6091], ["Ga", 0.17, 0.3348, 0.6082], ["Ga", 0.327, 0.662, 0.6073], ["Ga", 0.3365, 0.1657, 0.6135], ["Ga", 0.4962, 0.5032, 0.6103], ["Ga", 0.6677, 0.8353, 0.6087], ["Ga", 0.4973, 0.9955, 0.6116], ["Ga", 0.665, 0.3299, 0.611], ["Ga", 0.8332, 0.6698, 0.6095], ["Ga", 0.8386, 0.1696, 0.6126], ["N", 0.1614, 0.6662, 0.5953], ["N", 0.334, 0.9998, 0.5972], ["N", 0.1731, 0.1678, 0.5965], ["N", 0.3318, 0.4997, 0.5942], ["N", 0.4981, 0.8315, 0.5966], ["N", 0.4998, 0.335, 0.5981], ["N", 0.6661, 0.6668, 0.5962], ["N", 0.8364, 0.0047, 0.5961], ["N", 0.6675, 0.1622, 0.598], ["N", 0.8289, 0.4992, 0.5972], ["N", 0.0019, 0.836, 0.5964], ["N", 0.0011, 0.3381, 0.5974], ["Ga", 0.1651, 0.6664, 0.5535], ["Ga", 0.3334, 0.0003, 0.5546], ["Ga", 0.1685, 0.1667, 0.554], ["Ga", 0.3333, 0.4998, 0.5528], ["Ga", 0.4998, 0.8338, 0.5539], ["Ga", 0.4995, 0.3332, 0.5549], ["Ga", 0.6664, 0.6662, 0.5538], ["Ga", 0.8342, 0.0016, 0.5539], ["Ga", 0.667, 0.1655, 0.5548], ["Ga", 0.8327, 0.4997, 0.5544], ["Ga", 0.0008, 0.8339, 0.5539], ["Ga", 0.9998, 0.3343, 0.5545], ["N", 0.0, 0.5, 0.54], ["N", 0.1667, 0.8333, 0.54], ["N", 0.0, 0.0, 0.54], ["N", 0.1667, 0.3333, 0.54], ["N", 0.3333, 0.6667, 0.54], ["N", 0.3333, 0.1667, 0.54], ["N", 0.5, 0.5, 0.54], ["N", 0.6667, 0.8333, 0.54], ["N", 0.5, 0.0, 0.54], ["N", 0.6667, 0.3333, 0.54], ["N", 0.8333, 0.6667, 0.54], ["N", 0.8333, 0.1667, 0.54], ["Ga", 0.0, 0.5, 0.4974], ["Ga", 0.1667, 0.8333, 0.4974], ["Ga", 0.0, 0.0, 0.4974], ["Ga", 0.1667, 0.3333, 0.4974], ["Ga", 0.3333, 0.6667, 0.4974], ["Ga", 0.3333, 0.1667, 0.4974], ["Ga", 0.5, 0.5, 0.4974], ["Ga", 0.6667, 0.8333, 0.4974], ["Ga", 0.5, 0.0, 0.4974], ["Ga", 0.6667, 0.3333, 0.4974], ["Ga", 0.8333, 0.6667, 0.4974], ["Ga", 0.8333, 0.1667, 0.4974], ["N", 0.1667, 0.6667, 0.4835], ["N", 0.3333, 1.0, 0.4835], ["N", 0.1667, 0.1667, 0.4835], ["N", 0.3333, 0.5, 0.4835], ["N", 0.5, 0.8333, 0.4835], ["N", 0.5, 0.3333, 0.4835], ["N", 0.6667, 0.6667, 0.4835], ["N", 0.8333, 1.0, 0.4835], ["N", 0.6667, 0.1667, 0.4835], ["N", 0.8333, 0.5, 0.4835], ["N", 0.0, 0.8333, 0.4835], ["N", 1.0, 0.3333, 0.4835], ["Ga", 0.1667, 0.6667, 0.4409], ["Ga", 0.3333, 1.0, 0.4409], ["Ga", 0.1667, 0.1667, 0.4409], ["Ga", 0.3333, 0.5, 0.4409], ["Ga", 0.5, 0.8333, 0.4409], ["Ga", 0.5, 0.3333, 0.4409], ["Ga", 0.6667, 0.6667, 0.4409], ["Ga", 0.8333, 1.0, 0.4409], ["Ga", 0.6667, 0.1667, 0.4409], ["Ga", 0.8333, 0.5, 0.4409], ["Ga", 0.0, 0.8333, 0.4409], ["Ga", 1.0, 0.3333, 0.4409], ["N", 0.0, 0.5, 0.427], ["N", 0.1667, 0.8333, 0.427], ["N", 0.0, 0.0, 0.427], ["N", 0.1667, 0.3333, 0.427], ["N", 0.3333, 0.6667, 0.427], ["N", 0.3333, 0.1667, 0.427], ["N", 0.5, 0.5, 0.427], ["N", 0.6667, 0.8333, 0.427], ["N", 0.5, 0.0, 0.427], ["N", 0.6667, 0.3333, 0.427], ["N", 0.8333, 0.6667, 0.427], ["N", 0.8333, 0.1667, 0.427], ["Ga", 0.0, 0.5, 0.3844], ["Ga", 0.1667, 0.8333, 0.3844], ["Ga", 0.0, 0.0, 0.3844], ["Ga", 0.1667, 0.3333, 0.3844], ["Ga", 0.3333, 0.6667, 0.3844], ["Ga", 0.3333, 0.1667, 0.3844], ["Ga", 0.5, 0.5, 0.3844], ["Ga", 0.6667, 0.8333, 0.3844], ["Ga", 0.5, 0.0, 0.3844], ["Ga", 0.6667, 0.3333, 0.3844], ["Ga", 0.8333, 0.6667, 0.3844], ["Ga", 0.8333, 0.1667, 0.3844], ["N", 0.1667, 0.6667, 0.3705], ["N", 0.3333, 1.0, 0.3705], ["N", 0.1667, 0.1667, 0.3705], ["N", 0.3333, 0.5, 0.3705], ["N", 0.5, 0.8333, 0.3705], ["N", 0.5, 0.3333, 0.3705], ["N", 0.6667, 0.6667, 0.3705], ["N", 0.8333, 1.0, 0.3705], ["N", 0.6667, 0.1667, 0.3705], ["N", 0.8333, 0.5, 0.3705], ["N", 0.0, 0.8333, 0.3705], ["N", 1.0, 0.3333, 0.3705], ["H", 0.3333, 1.0, 0.3483], ["H", 0.1667, 0.1667, 0.3483], ["H", 0.3333, 0.5, 0.3483], ["H", 0.5, 0.8333, 0.3483], ["H", 0.6667, 0.6667, 0.3483], ["H", 0.6667, 0.1667, 0.3483], ["H", 0.8333, 0.5, 0.3483], ["H", 0.0, 0.8333, 0.3483], ["H", 1.0, 0.3333, 0.3483], ["Ga", 0.003, 0.5003, 0.9982], ["Ga", 0.166, 0.8345, 0.9982], ["Ga", 0.0002, 0.0022, 0.0015], ["Ga", 0.1688, 0.3331, 0.0023], ["Ga", 0.3323, 0.6745, 0.0013], ["Ga", 0.3323, 0.165, 0.9992], ["Ga", 0.4961, 0.4961, 0.9981], ["Ga", 0.6648, 0.8277, 0.0012], ["Ga", 0.506, 0.9974, 0.9975], ["Ga", 0.6655, 0.3292, 0.9989], ["Ga", 0.8332, 0.6649, 0.0021], ["Ga", 0.8351, 0.1687, 0.0019], ["N", 0.1623, 0.6681, 0.0138], ["N", 0.3383, 0.9987, 0.012], ["N", 0.1686, 0.1663, 0.0153], ["N", 0.3344, 0.5053, 0.0134], ["N", 0.5039, 0.8357, 0.0151], ["N", 0.5003, 0.3319, 0.0128], ["N", 0.6627, 0.6602, 0.0141], ["N", 0.8305, 0.9978, 0.0141], ["N", 0.666, 0.1648, 0.014], ["N", 0.8337, 0.4953, 0.0129], ["N", 0.9994, 0.8346, 0.0143], ["N", 0.0027, 0.3363, 0.0145], ["Ga", 0.1654, 0.6669, 0.0561], ["Ga", 0.3345, 0.9996, 0.0552], ["Ga", 0.1674, 0.1665, 0.057], ["Ga", 0.3343, 0.5015, 0.0562], ["Ga", 0.5007, 0.8347, 0.0568], ["Ga", 0.5001, 0.3332, 0.0556], ["Ga", 0.6654, 0.6653, 0.0565], ["Ga", 0.8327, 0.9995, 0.0566], ["Ga", 0.6655, 0.1659, 0.0562], ["Ga", 0.8335, 0.4984, 0.0559], ["Ga", 0.0006, 0.8338, 0.0565], ["Ga", 0.0006, 0.3346, 0.0567], ["N", 0.0, 0.5, 0.0704], ["N", 0.1667, 0.8333, 0.0704], ["N", 0.0, 0.0, 0.0704], ["N", 0.1667, 0.3333, 0.0704], ["N", 0.3333, 0.6667, 0.0704], ["N", 0.3333, 0.1667, 0.0704], ["N", 0.5, 0.5, 0.0704], ["N", 0.6667, 0.8333, 0.0704], ["N", 0.5, 0.0, 0.0704], ["N", 0.6667, 0.3333, 0.0704], ["N", 0.8333, 0.6667, 0.0704], ["N", 0.8333, 0.1667, 0.0704], ["Ga", 0.0, 0.5, 0.113], ["Ga", 0.1667, 0.8333, 0.113], ["Ga", 0.0, 0.0, 0.113], ["Ga", 0.1667, 0.3333, 0.113], ["Ga", 0.3333, 0.6667, 0.113], ["Ga", 0.3333, 0.1667, 0.113], ["Ga", 0.5, 0.5, 0.113], ["Ga", 0.6667, 0.8333, 0.113], ["Ga", 0.5, 0.0, 0.113], ["Ga", 0.6667, 0.3333, 0.113], ["Ga", 0.8333, 0.6667, 0.113], ["Ga", 0.8333, 0.1667, 0.113], ["N", 0.1667, 0.6667, 0.1269], ["N", 0.3333, 1.0, 0.1269], ["N", 0.1667, 0.1667, 0.1269], ["N", 0.3333, 0.5, 0.1269], ["N", 0.5, 0.8333, 0.1269], ["N", 0.5, 0.3333, 0.1269], ["N", 0.6667, 0.6667, 0.1269], ["N", 0.8333, 1.0, 0.1269], ["N", 0.6667, 0.1667, 0.1269], ["N", 0.8333, 0.5, 0.1269], ["N", 0.0, 0.8333, 0.1269], ["N", 1.0, 0.3333, 0.1269], ["Ga", 0.1667, 0.6667, 0.1695], ["Ga", 0.3333, 1.0, 0.1695], ["Ga", 0.1667, 0.1667, 0.1695], ["Ga", 0.3333, 0.5, 0.1695], ["Ga", 0.5, 0.8333, 0.1695], ["Ga", 0.5, 0.3333, 0.1695], ["Ga", 0.6667, 0.6667, 0.1695], ["Ga", 0.8333, 1.0, 0.1695], ["Ga", 0.6667, 0.1667, 0.1695], ["Ga", 0.8333, 0.5, 0.1695], ["Ga", 0.0, 0.8333, 0.1695], ["Ga", 1.0, 0.3333, 0.1695], ["N", 0.0, 0.5, 0.1834], ["N", 0.1667, 0.8333, 0.1834], ["N", 0.0, 0.0, 0.1834], ["N", 0.1667, 0.3333, 0.1834], ["N", 0.3333, 0.6667, 0.1834], ["N", 0.3333, 0.1667, 0.1834], ["N", 0.5, 0.5, 0.1834], ["N", 0.6667, 0.8333, 0.1834], ["N", 0.5, 0.0, 0.1834], ["N", 0.6667, 0.3333, 0.1834], ["N", 0.8333, 0.6667, 0.1834], ["N", 0.8333, 0.1667, 0.1834], ["Ga", 0.0, 0.5, 0.226], ["Ga", 0.1667, 0.8333, 0.226], ["Ga", 0.0, 0.0, 0.226], ["Ga", 0.1667, 0.3333, 0.226], ["Ga", 0.3333, 0.6667, 0.226], ["Ga", 0.3333, 0.1667, 0.226], ["Ga", 0.5, 0.5, 0.226], ["Ga", 0.6667, 0.8333, 0.226], ["Ga", 0.5, 0.0, 0.226], ["Ga", 0.6667, 0.3333, 0.226], ["Ga", 0.8333, 0.6667, 0.226], ["Ga", 0.8333, 0.1667, 0.226], ["N", 0.1667, 0.6667, 0.24], ["N", 0.3333, 1.0, 0.24], ["N", 0.1667, 0.1667, 0.24], ["N", 0.3333, 0.5, 0.24], ["N", 0.5, 0.8333, 0.24], ["N", 0.5, 0.3333, 0.24], ["N", 0.6667, 0.6667, 0.24], ["N", 0.8333, 1.0, 0.24], ["N", 0.6667, 0.1667, 0.24], ["N", 0.8333, 0.5, 0.24], ["N", 0.0, 0.8333, 0.24], ["N", 1.0, 0.3333, 0.24], ["H", 0.3333, 1.0, 0.2622], ["H", 0.1667, 0.1667, 0.2622], ["H", 0.3333, 0.5, 0.2622], ["H", 0.5, 0.8333, 0.2622], ["H", 0.6667, 0.6667, 0.2622], ["H", 0.6667, 0.1667, 0.2622], ["H", 0.8333, 0.5, 0.2622], ["H", 0.0, 0.8333, 0.2622], ["H", 1.0, 0.3333, 0.2622], ["O", 0.3668, 0.9427, 0.7046], ["Ta", 0.4983, 0.7998, 0.9392], ["O", 0.1334, 0.1509, 0.9156], ["O", 0.4643, 0.5294, 0.6482], ["O", 0.5613, 0.0012, 0.9567], ["Ta", 0.9331, 0.0295, 0.7887], ["O", 0.5307, 0.315, 0.7018], ["O", 0.3013, 0.1464, 0.96], ["Ta", 0.1748, 0.0074, 0.9345], ["O", 0.8799, 0.8979, 0.7542], ["O", 0.8545, 0.1948, 0.9622], ["O", 0.1102, 0.4396, 0.7557], ["Ta", 0.3163, 0.8068, 0.6739], ["O", 0.807, 0.2422, 0.8234], ["Ta", 0.0025, 0.1746, 0.9366], ["O", 0.3448, 0.8726, 0.8638], ["O", 0.9122, 0.2039, 0.7343], ["Ga", 0.949, 0.7517, 0.8184], ["Ta", 0.3165, 0.421, 0.9306], ["O", 0.1578, 0.9392, 0.7413], ["O", 0.6947, 0.8501, 0.6478], ["O", 0.1869, 0.3304, 0.6485], ["O", 0.9002, 0.1544, 0.8624], ["Ta", 0.3296, 0.5177, 0.6753], ["O", 0.2852, 0.6552, 0.8314], ["O", 0.9772, 0.8344, 0.6956], ["Ta", 0.4233, 0.0587, 0.8727], ["O", 0.7753, 0.6546, 0.8335], ["O", 0.687, 0.7016, 0.7002], ["O", 0.6268, 0.9454, 0.8427], ["O", 0.0278, 0.5159, 0.9577], ["Ta", 0.8102, 0.8373, 0.6752], ["O", 0.7554, 0.0002, 0.7947], ["Ta", 0.6998, 0.1832, 0.9342], ["O", 0.1329, 0.7033, 0.7004], ["O", 0.4033, 0.3709, 0.8128], ["Ta", 0.7693, 0.2396, 0.7381], ["O", 0.8801, 0.0051, 0.6965], ["O", 0.188, 0.3424, 0.8494], ["O", 0.1637, 0.321, 0.9625], ["Ta", 0.8554, 0.6956, 0.9244], ["O", 0.1332, 0.1579, 0.7059], ["Ga", 0.2328, 0.8313, 0.7332], ["O", 0.9806, 0.9289, 0.813], ["Ta", 0.1726, 0.6762, 0.8607], ["O", 0.2904, 0.6424, 0.6466], ["O", 0.6324, 0.7916, 0.9611], ["O", 0.474, 0.9049, 0.7985], ["Ta", 0.6119, 0.5073, 0.7141], ["O", 0.36, 0.3728, 0.8957], ["O", 0.6863, 0.6361, 0.9051], ["O", 0.5799, 0.1302, 0.8994], ["O", 0.1511, 0.385, 0.6971], ["O", 0.2001, 0.7078, 0.7612], ["O", 0.8189, 0.6535, 0.9629], ["Ta", 0.9657, 0.6542, 0.6776], ["O", 0.8576, 0.7115, 0.6496], ["O", 0.5531, 0.4395, 0.8605], ["Ta", 0.3537, 0.3289, 0.8524], ["O", 0.8467, 0.3309, 0.9137], ["O", 0.6508, 0.2855, 0.6503], ["O", 0.5315, 0.1247, 0.8369], ["O", 0.4506, 0.4548, 0.9592], ["O", 0.3685, 0.154, 0.6529], ["Ta", 0.6584, 0.6337, 0.8634], ["Ta", 0.4714, 0.7602, 0.8196], ["O", 0.4919, 0.6538, 0.7914], ["O", 0.1411, 0.858, 0.9597], ["O", 0.578, 0.8829, 0.9026], ["O", 0.0415, 0.4754, 0.8658], ["O", 0.6016, 0.5063, 0.7534], ["O", 0.9873, 0.8763, 0.916], ["O", 0.3449, 0.747, 0.9644], ["Ta", 0.1452, 0.3139, 0.7386], ["O", 0.9548, 0.6607, 0.7863], ["Ga", 0.458, 0.4792, 0.7805], ["O", 0.8037, 0.5442, 0.6993], ["Ta", 0.0046, 0.315, 0.8377], ["O", 0.0635, 0.7417, 0.8462], ["O", 0.8897, 0.1932, 0.6523], ["Ta", 0.0299, 0.5505, 0.774], ["O", 0.1852, 0.6685, 0.9021], ["O", 0.5226, 0.6746, 0.8522], ["O", 0.0371, 0.4718, 0.8089], ["O", 0.166, 0.8094, 0.6507], ["Ta", 0.5188, 0.1734, 0.6767], ["Ta", 0.6427, 0.0892, 0.8102], ["O", 0.0144, 0.0312, 0.6493], ["O", 0.3731, 0.6912, 0.6949], ["Ta", 0.0321, 0.1843, 0.6723], ["O", 0.9191, 0.5891, 0.9073], ["O", 0.6536, 0.1579, 0.7701], ["O", 0.999, 0.0342, 0.9619], ["O", 0.298, 0.0112, 0.9068], ["O", 0.469, 0.9675, 0.6529], ["O", 0.1087, 0.3738, 0.9166], ["O", 0.8257, 0.0803, 0.9155], ["O", 0.0835, 0.1331, 0.7584], ["O", 0.6602, 0.172, 0.7042], ["O", 0.3906, 0.6103, 0.9234], ["Ta", 0.7447, 0.9831, 0.8771], ["Ta", 0.0256, 0.9777, 0.7275], ["O", 0.0208, 0.2118, 0.8055], ["O", 0.3215, 0.1484, 0.8577], ["O", 0.9705, 0.5302, 0.6507], ["O", 0.7935, 0.8537, 0.8712], ["O", 0.6587, 0.2881, 0.959], ["Ta", 0.0282, 0.4969, 0.9178], ["O", 0.3193, 0.3848, 0.7537], ["O", 0.868, 0.4294, 0.7484], ["O", 0.4364, 0.4892, 0.7034]]}, "definitions": "The barrier for holes is the channel's valence edge less the insulator's, and that for electrons is the insulator's conduction edge less the channel's. By our own rule, the glass's valence edge passes over one filled level for every 20 anions, which in oxides usually puts it 0.2 to 0.7 eV under the highest, and with nitrogen can put it further. Its conduction edge passes over up to as many empty levels that are spread over fewer than ten atoms.", "run_times": ["r²SCAN and HSE06 on the channel's crystal (4 atoms): 11 s on 16 vCPUs (Intel Xeon).", "melt, quench and vibrations of the glass with PET-MAD, 6 runs (102 atoms): 1,835 to 2,426 s each on 4 vCPUs (AMD EPYC).", "r²SCAN relaxation of the glass in the DFT code, 6 runs (102 atoms): 229 to 603 s each on 16 vCPUs (AMD EPYC).", "levels of the glass in the DFT code, once with HSE06 and twice with dielectric-dependent PBE0, 6 runs (102 atoms): 253 to 460 s each on 16 vCPUs (AMD EPYC, Intel Xeon).", "melt and quench of the insulator on the channel with PET-MAD, 10 runs (279 atoms): 1,104 to 1,583 s each on 16 vCPUs (AMD EPYC).", "r²SCAN relaxation of the stack in the DFT code, 10 runs (369 atoms): 309 to 1,101 s each on 16 vCPUs (AMD EPYC, Intel Xeon)."]}